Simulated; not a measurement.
{"formula": "InAlP2", "space_group": "P-4m2", "property": "a dopant's or impurity's charge states, levels and formation energy", "of": {"defect": "Ti on Al's site"}, "series": ["Guests on Al's site in InAlP2 (P-4m2)", "Ti on Al's site in different crystals"], "results": {"r²SCAN": {"method": {"name": "r²SCAN supercell at one k-point, searched from several starting structures in PBEsol, corrected for its size, and set against HSE06's band edges, with the energies of the states that are stable or nearly so from a larger supercell of 96 atoms", "program": "VASP 6.6.1 for the supercells and the alignment of the band edges, and our DFT code for the host's permittivities, gap in HSE06 and competing phases, with our own scripts for the search, the relaxations and the size correction", "known_error": "As it's run here, against 45 measured levels of 3d metals on a site (19 in Si or Ge), this method was 0.21 eV off on average, or 17% of the gap (101% at worst), and mostly too high, where guessing mid-gap is 24% off. Any that it didn't find in the gap (8) count as at its edge. That missed our pass mark, since it often mistook the change from one guest to another. As it's run here, 30 levels of 3d metals were 0.19 eV from measured ones on average, or 22% of their mean depth, and mostly too high. Any that it didn't find in the gap (1) count as at its edge. The tests of the method as it's run here weren't blind: the calculation, and our rules for which values count, were refined after results on those cases had been seen, though nothing was fitted to them. With earlier builds and no larger supercell, a blind test passed our mark on 28 levels of Ti to Cu, nearly all in tetrahedral semiconductors, whose depths were 0.18 eV from measured ones on average (21% of the mean depth), though both in gaps of over 3.5 eV were 0.8 eV too high. Formation energies were checked only for 8 interstitial 3d metals in Si, and were 0.43 eV (16%) from measured ones on average, and mostly too low.", "formation_energies": "They are VASP's, all lowered by 0.05 eV, which is our DFT code's difference from it on single points at a charge of 0, each with its own elements. That is because VASP's PAW files here are lighter."}, "values": {"host_band_gap_in_HSE06_eV": 2.27, "stable_charges": [1, 0, -1], "transition_levels": [{"charges": "+1/0", "above_valence_band_eV": 0.99, "below_conduction_band_eV": 1.27}, {"charges": "0/-1", "above_valence_band_eV": 1.74, "below_conduction_band_eV": 0.52}], "formation_energy_with_fermi_level_at_valence_band_top_eV": {"+1": 0.76, "0": 1.75, "-1": 3.5}, "formation_energy_with_fermi_level_in_mid_gap_eV": 1.75, "growth_for_these_energies": {"favours_the_defect": "most", "chemical_potentials_from_elements_at_0_K_eV": {"Ti": -1.89, "Al": -0.74}, "in_equilibrium_with": ["the phases into which the crystal would decompose, in its place", "solid AlP from the Materials Project", "solid TiP from the Materials Project"]}, "unpaired_electrons": {"+1": 0, "0": 1, "-1": 2}}, "bader_charges": {"method": "Bader's partition of r²SCAN's density in our DFT code, on VASP's structures and spins, in units of e. They are usually much smaller than formal charges.", "by_the_cell's_charge": {"+1": {"guest": 1.65, "atom_that_it_replaces": 2.2, "nearest_neighbours": [{"element": "P", "count": 4, "mean_charge": -1.36, "in_the_perfect_crystal": -1.59}]}, "0": {"guest": 1.53, "atom_that_it_replaces": 2.2, "nearest_neighbours": [{"element": "P", "count": 4, "mean_charge": -1.43, "in_the_perfect_crystal": -1.59}]}, "−1": {"guest": 1.34, "atom_that_it_replaces": 2.2, "nearest_neighbours": [{"element": "P", "count": 4, "mean_charge": -1.46, "in_the_perfect_crystal": -1.59}]}}}, "second_code": {"method": "Our DFT code repeated the stable states in r²SCAN as single points on VASP's structures and spins, with its own PAW files and its own energies of the elements. It then searched each for a lower electronic state, with the spin free and the atoms held. The structures, the band edges, any change in a larger supercell and any hydrogen-like estimate are taken from the first calculation, so those aren't checked.", "levels_above_valence_band": {"(+1/0)": {"VASP_eV": 0.99, "dft_eV": 0.97, "difference_as_percent_of_the_gap": -0.8}, "(0/−1)": {"VASP_eV": 1.74, "dft_eV": 1.74, "difference_as_percent_of_the_gap": -0.4}}, "formation_energy_from_the_elements_in_mid_gap": {"VASP_eV": 0.65, "dft_eV": 0.6, "difference_as_percent": -7.3}, "search_by_charge": {"+1": "It found no state more than 0.05 eV lower.", "0": "It found no state more than 0.05 eV lower.", "−1": "It found no state more than 0.05 eV lower."}}, "g0w0": {"method": "Our DFT code ran G₀W₀ from r²SCAN, without spin–orbit coupling, on the host's own cell, with a k-mesh of 4×4×3, and on the defect's closed shells, with the supercell's 48 sites and one k-point. A closed shell's quasiparticle gives the level with the atoms held, and our own code corrects that for the cell's size, taking its charge as a point. VASP's energy of the relaxation that follows is added where an electron leaves, and subtracted where one arrives. A level that takes several electrons at once is the mean of its steps. These levels weren't converged in the cell's size or checked against measurements, and a d or f level can depend strongly on the functional from which G₀W₀ starts.", "host's_gap_eV": 2.49, "levels": {"(+1/0)": {"r²SCAN's_level_as_percent_of_HSE06's_gap": 44, "G₀W₀'s_level_above_its_valence_band_eV": 1.17, "as_percent_of_its_gap": 47, "steps": [{"from_charge": 1, "to_charge": 0, "G₀W₀'s_level_with_the_atoms_held_eV": 1.35, "r²SCAN's_relaxation_energy_eV": 0.18}]}}}}, "HSE06": {"method": {"name": "HSE06 supercell at one k-point, with the atoms relaxed from where r²SCAN left them after a search in PBEsol, and corrected for its size, with r²SCAN's changes of energy in a larger supercell of 96 atoms", "program": "Our DFT code, after the semilocal runs in VASP 6.6.1, with our own scripts for the search, the relaxations and the size correction", "known_error": "As it's run here, against 45 measured levels of 3d metals on a site (19 in Si or Ge), this method was 0.18 eV off on average, or 16% of the gap (101% at worst), where guessing mid-gap is 24% off. Any that it didn't find in the gap (7) count as at its edge. That missed our pass mark, since it often mistook the change from one guest to another. As it's run here, 30 levels of 3d metals were 0.18 eV from measured ones on average, or 21% of their mean depth. Any that it didn't find in the gap (5) count as at its edge. The tests of the method as it's run here weren't blind: the calculation, and our rules for which values count, were refined after results on those cases had been seen, though nothing was fitted to them."}, "values": {"host_band_gap_eV": 2.27, "stable_charges": [1, 0, -1], "transition_levels": [{"charges": "+1/0", "above_valence_band_eV": 0.66, "below_conduction_band_eV": 1.61}, {"charges": "0/-1", "above_valence_band_eV": 1.67, "below_conduction_band_eV": 0.59}], "capture_of_a_carrier": {"charge_before": 1, "captures": "electron", "zero_phonon_line_eV": 1.61, "relaxation_energy_eV": 0.2, "mean_phonon_energy_meV": 41, "huang_rhys_factor": 5.0, "classical_barrier_to_nonradiative_capture_eV": 2.41, "emission_peak_if_radiative_eV": 1.4, "emission_width_at_300_K_eV": 0.27}}}, "DD-RSH-CAM": {"method": {"name": "DD-RSH-CAM supercell at one k-point, with the atoms relaxed from where r²SCAN left them after a search in PBEsol, and corrected for its size, with r²SCAN's changes of energy in a larger supercell of 96 atoms", "program": "Our DFT code, after the semilocal runs in VASP 6.6.1, with our own scripts for the search, the relaxations and the size correction", "known_error": "As it's run here, against 42 measured levels of 3d metals on a site (19 in Si or Ge), this method was 0.23 eV off on average, or 19% of the gap (89% at worst), where guessing mid-gap is 24% off. Any that it didn't find in the gap (7) count as at its edge. That missed our pass mark, since it often mistook the change from one guest to another. It gave no value for 3 more. As it's run here, 27 levels of 3d metals were 0.44 eV from measured ones on average, or 51% of their mean depth. We count that as a miss. Any that it didn't find in the gap (7) count as at its edge. It gave no value for 3 more, which may be the harder ones. The tests of the method as it's run here weren't blind: the calculation, and our rules for which values count, were refined after results on those cases had been seen, though nothing was fitted to them."}, "values": {"host_band_gap_eV": 2.38, "stable_charges": [1, 0, -1], "transition_levels": [{"charges": "+1/0", "above_valence_band_eV": 0.53, "below_conduction_band_eV": 1.85}, {"charges": "0/-1", "above_valence_band_eV": 1.69, "below_conduction_band_eV": 0.69}], "capture_of_a_carrier": {"charge_before": -1, "captures": "hole", "zero_phonon_line_eV": 1.69, "relaxation_energy_eV": 0.17, "mean_phonon_energy_meV": 37, "huang_rhys_factor": 4.6, "classical_barrier_to_nonradiative_capture_eV": 3.39, "emission_peak_if_radiative_eV": 1.52, "emission_width_at_300_K_eV": 0.24}}}}, "formation_energy_from_the_elements_in_mid_gap": {"about": "The guest comes from its element at 0 K, and any atom that it replaces returns to its own, so no compound limits their chemical potentials. The Fermi level is in the middle of HSE06's gap, and each method has its own lowest charge there. The elements have r²SCAN's structures and magnetic orders in each method, but for weak moments and moves worth under 0.05 eV, and any change that r²SCAN found in a larger supercell is added in each. Unless it's noted otherwise, the r²SCAN and rev-vdW-DF2 values are VASP's, shifted by our DFT code's difference from it on single points in r²SCAN. The HSE06 value comes from the same code and supercells as its levels, with no dispersion forces. The rev-vdW-DF2 value comes from single points in VASP on r²SCAN's structures and spins, at each charge within 0.5 eV of the lowest in r²SCAN. HSE06's and rev-vdW-DF2's formation energies haven't been checked against measurements. HSE06's value rests on elemental Ti, and a hybrid is poorly suited to a metal with partly filled d bands.", "r²SCAN": {"program": "VASP, shifted towards our DFT code", "charge": 0, "energy_eV": 0.6}, "HSE06": {"program": "our DFT code", "charge": 0, "energy_eV": 0.39, "by_charge_with_fermi_level_at_valence_band_top_eV": {"+1": -0.27, "0": 0.39, "−1": 2.06}}, "rev-vdW-DF2": {"program": "VASP, shifted towards our DFT code", "charge": 0, "energy_eV": 0.89}, "agreement": {"on_the_sign": "they agree", "spread_eV": 0.5, "spread_as_percent_of_the_mean_size": 80}}, "explaining_quantities": {"about": "These are for the first supercell, and the charges that came out stable, except those whose energy is only an estimate. Each functional relaxes from the last one's structure, and stops once it's predicted to gain under 8 meV more (16 in r²SCAN, after its first step), so distances may be a few hundredths of an Å off its own minimum, or still the last one's. One k-point can split bonds that should be equal, by as much as 6% for a soft centre in a narrow gap, and so a splitting of that size doesn't show a real distortion. A guest's move off its site may be false too. Orbitals are Kohn–Sham ones at the supercell's one k-point, which misses the band edges, and count from that functional's own valence-band top with no correction for the cell's charge, so they aren't transition levels. The nearest atoms needn't all be bonded.", "host_band_edges_on_r²SCAN's_structure_with_the_mean_potentials_aligned": {"r²SCAN": {"valence_band_top_eV": 0.0, "conduction_band_bottom_eV": 1.92}, "HSE06": {"valence_band_top_eV": -0.27, "conduction_band_bottom_eV": 2.0}}, "host_static_permittivity_in_r²SCAN_principal_values": [10.9, 10.9, 11.0], "r²SCAN": {"moments_and_shares": "within VASP's atomic spheres", "nearest_atoms_of_the_replaced_atom_Å": {"P": [2.39, 2.39, 2.39, 2.39]}, "by_charge": {"+1": {"no_atom_moved_in_this_functional": true, "nearest_atoms_Å": {"P": [2.39, 2.39, 2.4, 2.4]}, "guest_off_its_site_Å": 0.01, "largest_move_of_a_host_atom_Å": 0.05, "the_cell's_moment_μB": 0, "highest_filled_orbital": {"eV": -0.44, "percent_on_the_guest": 2}, "lowest_empty_orbital": {"eV": 1.05, "percent_on_the_guest": 86}}, "0": {"nearest_atoms_Å": {"P": [2.45, 2.45, 2.45, 2.45]}, "guest_off_its_site_Å": 0.0, "largest_move_of_a_host_atom_Å": 0.08, "the_cell's_moment_μB": 1, "moment_on_the_guest_μB": 0.85, "highest_filled_orbital": {"eV": 0.79, "percent_on_the_guest": 88}, "lowest_empty_orbital": {"eV": 1.41, "percent_on_the_guest": 82}}, "-1": {"nearest_atoms_Å": {"P": [2.47, 2.47, 2.48, 2.48]}, "guest_off_its_site_Å": 0.01, "largest_move_of_a_host_atom_Å": 0.09, "the_cell's_moment_μB": 2, "moment_on_the_guest_μB": 1.42, "highest_filled_orbital": {"eV": 1.52, "percent_on_the_guest": 82}, "lowest_empty_orbital": {"eV": 2.21, "percent_on_the_guest": 10}}}}, "HSE06": {"moments_and_shares": "Hirshfeld's and Voronoi's, in our DFT code", "nearest_atoms_of_the_replaced_atom_Å": {"P": [2.39, 2.39, 2.39, 2.39]}, "by_charge": {"+1": {"nearest_atoms_Å": {"P": [2.4, 2.4, 2.4, 2.4]}, "guest_off_its_site_Å": 0.01, "largest_move_of_a_host_atom_Å": 0.05, "the_cell's_moment_μB": 0, "highest_filled_orbital": {"eV": -0.47, "percent_on_the_guest": 1}, "lowest_empty_orbital": {"eV": 1.69, "percent_on_the_guest": 64}}, "0": {"nearest_atoms_Å": {"P": [2.46, 2.46, 2.46, 2.46]}, "guest_off_its_site_Å": 0.0, "largest_move_of_a_host_atom_Å": 0.08, "the_cell's_moment_μB": 1, "moment_on_the_guest_μB": 0.91, "highest_filled_orbital": {"eV": 0.0, "percent_on_the_guest": 62}, "lowest_empty_orbital": {"eV": 2.16, "percent_on_the_guest": 60}}, "-1": {"nearest_atoms_Å": {"P": [2.49, 2.49, 2.5, 2.5]}, "guest_off_its_site_Å": 0.01, "largest_move_of_a_host_atom_Å": 0.11, "the_cell's_moment_μB": 2, "moment_on_the_guest_μB": 1.6, "highest_filled_orbital": {"eV": 1.13, "percent_on_the_guest": 68}, "lowest_empty_orbital": {"eV": 2.61, "percent_on_the_guest": 3}}}}, "DD-RSH-CAM": {"moments_and_shares": "Hirshfeld's and Voronoi's, in our DFT code", "nearest_atoms_of_the_replaced_atom_Å": {"P": [2.39, 2.39, 2.39, 2.39]}, "by_charge": {"+1": {"nearest_atoms_Å": {"P": [2.39, 2.39, 2.4, 2.4]}, "guest_off_its_site_Å": 0.0, "largest_move_of_a_host_atom_Å": 0.05, "the_cell's_moment_μB": 0, "highest_filled_orbital": {"eV": -0.47, "percent_on_the_guest": 1}, "lowest_empty_orbital": {"eV": 2.0, "percent_on_the_guest": 59}}, "0": {"nearest_atoms_Å": {"P": [2.46, 2.46, 2.47, 2.47]}, "guest_off_its_site_Å": 0.0, "largest_move_of_a_host_atom_Å": 0.09, "the_cell's_moment_μB": 1, "moment_on_the_guest_μB": 0.94, "highest_filled_orbital": {"eV": -0.43, "percent_on_the_guest": 1}, "lowest_empty_orbital": {"eV": 2.49, "percent_on_the_guest": 55}}, "-1": {"nearest_atoms_Å": {"P": [2.51, 2.51, 2.52, 2.52]}, "guest_off_its_site_Å": 0.0, "largest_move_of_a_host_atom_Å": 0.13, "the_cell's_moment_μB": 2, "moment_on_the_guest_μB": 1.66, "highest_filled_orbital": {"eV": 0.7, "percent_on_the_guest": 65}, "lowest_empty_orbital": {"eV": 2.73, "percent_on_the_guest": 2}}}}}, "structure": {"host": {"relaxed_in": "r²SCAN", "relaxed_by": "our DFT code", "cell": {"a": 4.016, "c": 5.694}, "sites": [["In", "1a", 0, 0, 0], ["Al", "1c", 0.5, 0.5, 0.5], ["P", "2g", 0, 0.5, 0.2724]], "starting_structure": "a calculated one, made by putting other elements into a structure from the Materials Project or the Crystallography Open Database and relaxing it with the learned potential PET-OMat"}, "defect_in_r²SCAN": {"supercell_vectors_Å": [[-4.016, -8.033, -5.694], [4.016, -8.033, 5.694], [-8.033, 4.016, 5.694]], "the_16_nearest_atoms_from_the_guest_by_charge_Å": {"+1": [["P", -2.02, 0.01, -1.27], ["P", 2.02, 0.01, -1.27], ["P", 0.0, -2.03, 1.27], ["P", -0.01, 2.03, 1.27], ["In", 2.03, -2.0, 2.84], ["In", -2.02, -2.01, 2.85], ["In", 2.02, 2.01, 2.85], ["In", 2.0, -2.02, -2.85], ["In", -1.99, -2.02, -2.87], ["In", -2.03, 2.01, 2.86], ["In", -1.99, 2.03, -2.87], ["In", 2.02, 2.04, -2.86], ["Al", -4.05, 0.01, 0.01], ["Al", 0.0, -4.06, -0.03], ["Al", 4.06, 0.01, 0.01], ["Al", 0.0, 4.06, -0.03]], "0": [["P", 2.08, 0.01, -1.29], ["P", 0.0, -2.08, 1.3], ["P", 0.0, 2.08, 1.3], ["P", -2.08, 0.0, -1.29], ["In", 2.01, -2.0, -2.84], ["In", 2.02, -2.01, 2.84], ["In", -2.02, -2.01, -2.85], ["In", 2.01, 2.02, 2.85], ["In", -2.01, 2.01, -2.85], ["In", -2.01, -2.01, 2.85], ["In", -2.01, 2.02, 2.85], ["In", 2.02, 2.03, -2.84], ["Al", 0.01, -4.06, 0.0], ["Al", -0.01, 4.06, 0.0], ["Al", -4.07, 0.0, 0.01], ["Al", 4.07, 0.01, 0.01]], "-1": [["P", 0.0, -2.09, 1.32], ["P", -0.01, 2.09, 1.32], ["P", 2.09, 0.01, -1.33], ["P", -2.1, 0.01, -1.33], ["In", 2.0, -2.03, 2.84], ["In", 2.03, -1.99, -2.85], ["In", -2.0, -2.02, 2.85], ["In", -2.04, -1.99, -2.85], ["In", 1.99, 2.04, 2.84], ["In", -2.0, 2.04, 2.84], ["In", 2.03, 2.01, -2.84], ["In", -2.03, 2.0, -2.85], ["Al", 0.0, -4.03, 0.01], ["Al", -0.02, 4.04, 0.01], ["Al", 4.05, 0.02, -0.01], ["Al", -4.06, 0.0, -0.03]]}}}, "notes": {"on all the methods": ["Charges from +1 to −1 were calculated, in a supercell of 48 atoms whose images lie 10.6 Å apart. There, at one mean-value k-point, away from Γ, VASP relaxed 22 defect structures with PBEsol, and then, with r²SCAN, the best at each charge that the defect held. A relaxation stops, often at its first step in the second functional, once it is predicted to gain under 4 meV more in the first or 8 meV in the second (16 after its first step), and that gain is counted. One that runs out of steps may have up to 50 meV left. The size correction (after Kumagai and Oba) uses a static permittivity of 10.9 to 11.0 by axis. Of the structures in PBEsol, 12 began from random distortions, at charges of +1, 0 and −1. Where PBEsol left other forms near the best there, the lowest few were relaxed in r²SCAN too. That stage found no clearly lower state that is counted.", "Only the nearest neighbours are listed, so longer bonds may be left out.", "Every value leaves out spin–orbit coupling, which in r²SCAN narrows the host's gap by 0.05 eV (3%).", "The host was relaxed with its symmetry kept. On a coarser k-mesh that both codes took, VASP's gap with the supercell's PAW files differs from our DFT code's in HSE06 by +0.003 eV (+0.1%), and in DD-RSH-CAM by +0.011 eV (+0.5%).", "DD-RSH-CAM's share of exact exchange comes from the electronic permittivity in r²SCAN, and wasn't made self-consistent. Fitted to the screening in the random-phase approximation on r²SCAN's bands, its inverse range is 1.22 Å⁻¹.", "The search can still miss a lower structure. In 91 settled defects of a random sample, twelve further random starting structures at each charge that they held lowered the least energy at some Fermi level by over 0.1 eV in 11, in r²SCAN's first supercell. The median of those falls was 0.4 eV (17% of the gap), and the largest 1.9 eV. Counting unstable charges too, 27 of 424 states fell by over 0.1 eV. This record's values include no such further random structures.", "To scale any error here, 0.1 eV is 4.4% of this crystal's gap in HSE06. The tests and other runs of ours that the methods' notes cite mostly used earlier builds of the programs."], "on r²SCAN": ["Aligned by the mean electrostatic potential, HSE06's valence-band top lies 0.27 eV below r²SCAN's, and its conduction-band bottom 0.08 eV above r²SCAN's, whose gap is 1.92 eV with the supercell's settings. Unless it is said below, a deep level stays put while those edges move, so its depth changes by that edge's shift.", "With r²SCAN, VASP also relaxed the states that are stable or nearly so in a larger supercell, of 96 atoms whose images lie 13.9 Å apart, and corrected them likewise. That changed their energies by +0.06 eV at +1, +0.06 eV at 0 and −0.02 eV at −1. The results include those changes, while the structures and the relaxation that follows a capture are the first cell's. Any other charge takes the change of the nearest one that was repeated. Counting from the valence-band top, the first cell alone gave (+1/0) at 0.99 eV; (0/−1) at 1.83 eV.", "At a charge of +1, it has 4 P at 2.39 Å, where Al had 4 P at 2.39 Å. At a charge of 0, with one unpaired electron and 88% of the atoms' spin on one Ti, it has 4 P at 2.45 Å, where Al had 4 P at 2.39 Å. At a charge of −1, with two unpaired electrons and 85% of the atoms' spin on one Ti, it has 4 P at 2.48 Å, where Al had 4 P at 2.39 Å.", "These energies put the crystal 14 meV per atom above its competing phases of other formulas, which is within the functional's error, so it is taken as level with them, which narrows the chemical potentials' range or fixes them.", "Of that relaxation, 0.05 eV is the correction for the cell's size, mostly for the ions' polarisation beyond it. The motion and its forces are only those within the cell. By the forces that set off that motion, the phonons' mean energy is 41 meV, and so the Huang–Rhys factor is 4.4. That makes the band 0.20 eV wide at half its height in the cold, and 0.25 eV at 300 K. The two states' parabolas cross 1.6 eV up, which is the classical barrier to capture without light. Any error in HSE06's gap passes into these energies. Stiff modes rule the phonons' mean energy, so the Huang–Rhys factor is a lower bound. This isn't the light of a transition within Ti's own d or f shells, which wasn't calculated. In our tests of an earlier version of this method in GaN, emission peaks were 0.15 to 0.9 eV too low, or 4 to 26% of its gap.", "Where Ti has a partly filled d or f shell, its levels are less sure, since r²SCAN misplaces such a shell.", "The chemical potentials rest on energies at 0 K in r²SCAN, by our DFT code, of the elements, the host and any competing phases, each relaxed within its symmetry and searched for lower magnetic states in small cells. Those phases were picked from lists of known and predicted crystals by earlier calculations and learned potentials' estimates, so one may have been missed. Unmeasured cells that seem to be only the host with a little of the guest weren't counted.", "The formation energy depends only on the difference between the two chemical potentials, and other pairs may give the same."], "on HSE06": ["Our DFT code then relaxed the perfect cell and three of the defect's structures in HSE06, on the same lattice. The perfect cell's atoms hardly moved. The valence-band top and the gap of 2.27 eV are HSE06's by our DFT code for the crystal's own cell, whose atoms were relaxed likewise, but on a k-mesh and with its symmetry kept. That hardly changed the gap.", "At each structure's end our DFT code searched for a lower electronic state, with the net spin free. The atoms were held in that search, so it can miss a state that is lower only once they have moved. For the states that count it found none more than 0.03 eV lower.", "With r²SCAN, VASP also relaxed the states that are stable or nearly so in a larger supercell, of 96 atoms whose images lie 13.9 Å apart, and corrected them likewise. That changed their energies by +0.06 eV at +1, +0.06 eV at 0 and −0.02 eV at −1. HSE06 wasn't run in that cell, and its energies at those charges are given the same changes. Any other charge takes the change of the nearest one that was repeated.", "As the Fermi level rises through the gap, the defect's charge goes from +1 to 0, then −1. (+1/0) lies 0.66 eV above the valence-band top and 1.61 eV below the conduction-band bottom. (0/−1) lies 1.67 eV above the valence-band top and 0.59 eV below the conduction-band bottom.", "Counting from the valence-band top, the study from r²SCAN's energies, in the same gap, has (+1/0) at 0.99 eV; (0/−1) at 1.74 eV.", "At a charge of +1, it has 4 P at 2.40 Å, where Al had 4 P at 2.39 Å. At a charge of 0, with one unpaired electron and 91% of the atoms' spin on one Ti, it has 4 P at 2.46 Å, where Al had 4 P at 2.39 Å. At a charge of −1, with two unpaired electrons and 80% of the atoms' spin on one Ti, it has 4 P at 2.50 Å, where Al had 4 P at 2.39 Å.", "The defect's own relaxation in HSE06 gained 0.01 eV at +1, 0.00 eV at 0 and 0.01 eV at −1.", "At a charge of +1 the defect can capture an electron from the conduction-band bottom, which frees 1.61 eV. The atoms then move, by 1.4 amu^½ Å in mass-weighted distance, and give 0.20 eV to phonons, so the emission peaks at 1.40 eV. Of that relaxation, 0.05 eV is the correction for the cell's size, mostly for the ions' polarisation beyond it. The motion and its forces are only those within the cell. By the forces that set off that motion, the phonons' mean energy is 41 meV, and so the Huang–Rhys factor is 5.0. That makes the band 0.21 eV wide at half its height in the cold, and 0.27 eV at 300 K. The two states' parabolas cross 2.4 eV up, which is the classical barrier to capture without light. Any error in HSE06's gap passes into these energies. Stiff modes rule the phonons' mean energy, so the Huang–Rhys factor is a lower bound. This isn't the light of a transition within Ti's own d or f shells, which wasn't calculated. This hybrid's light, as it's calculated here, wasn't checked against measurement.", "Where Ti has a partly filled d or f shell, its levels are less sure, since its starting structures and spins come from semilocal functionals, and a hybrid too can misplace such a shell."], "on DD-RSH-CAM": ["Our DFT code then relaxed the perfect cell and three of the defect's structures in DD-RSH-CAM, on the same lattice. The perfect cell's atoms moved by up to 0.01 Å, which gained 0.00 eV, and the defect's structures were given the same moves beforehand. The valence-band top and the gap of 2.38 eV are DD-RSH-CAM's by our DFT code for the crystal's own cell, whose atoms were relaxed likewise, but on a k-mesh and with its symmetry kept. That hardly changed the gap. DD-RSH-CAM's share of exact exchange falls from 100% at short range to 12% at long range, which is the inverse of the crystal's electronic permittivity, and is half way between at 0.4 Å.", "At each structure's end our DFT code searched for a lower electronic state, with the net spin free. The atoms were held in that search, so it can miss a state that is lower only once they have moved. For the states that count it found none more than 0.03 eV lower.", "With r²SCAN, VASP also relaxed the states that are stable or nearly so in a larger supercell, of 96 atoms whose images lie 13.9 Å apart, and corrected them likewise. That changed their energies by +0.06 eV at +1, +0.06 eV at 0 and −0.02 eV at −1. DD-RSH-CAM wasn't run in that cell, and its energies at those charges are given the same changes. Any other charge takes the change of the nearest one that was repeated.", "As the Fermi level rises through the gap, the defect's charge goes from +1 to 0, then −1. (+1/0) lies 0.53 eV above the valence-band top and 1.85 eV below the conduction-band bottom. (0/−1) lies 1.69 eV above the valence-band top and 0.69 eV below the conduction-band bottom.", "Counting from the valence-band top, the study from r²SCAN's energies, in HSE06's gap of 2.3 eV, has (+1/0) at 0.99 eV; (0/−1) at 1.74 eV.", "At a charge of +1, it has 4 P at 2.39 Å, where Al had 4 P at 2.39 Å. At a charge of 0, with one unpaired electron and 94% of the atoms' spin on one Ti, it has 4 P at 2.47 Å, where Al had 4 P at 2.39 Å. At a charge of −1, with two unpaired electrons and 83% of the atoms' spin on one Ti, it has 4 P at 2.51 Å, where Al had 4 P at 2.39 Å.", "The defect's own relaxation in DD-RSH-CAM gained 0.00 eV at +1, 0.01 eV at 0 and 0.03 eV at −1.", "At a charge of −1 the defect can capture a hole from the valence-band top, which frees 1.69 eV. The atoms then move, by 1.1 amu^½ Å in mass-weighted distance, and give 0.17 eV to phonons, so the emission peaks at 1.52 eV. Of that relaxation, 0.06 eV is the correction for the cell's size, mostly for the ions' polarisation beyond it. The motion and its forces are only those within the cell. By the forces that set off that motion, the phonons' mean energy is 37 meV, and so the Huang–Rhys factor is 4.6. That makes the band 0.19 eV wide at half its height in the cold, and 0.24 eV at 300 K. The two states' parabolas cross 3.4 eV up, which is the classical barrier to capture without light. Any error in DD-RSH-CAM's gap passes into these energies. Stiff modes rule the phonons' mean energy, so the Huang–Rhys factor is a lower bound. This isn't the light of a transition within Ti's own d or f shells, which wasn't calculated. This hybrid's light, as it's calculated here, wasn't checked against measurement.", "Where Ti has a partly filled d or f shell, its levels are less sure, since its starting structures and spins come from semilocal functionals, and a hybrid too can misplace such a shell."]}, "run_times": ["HSE06 single point, with a search for lower states, in our DFT code, 2 runs (48 atoms): 178 to 241 s each on 8 vCPUs (Intel Xeon).", "HSE06 relaxation, with a search for lower states, in our DFT code, 4 runs (48 atoms): 47 to 481 s each on 8 vCPUs (AMD EPYC, Intel Xeon).", "HSE06 band edges of the host in our DFT code, 2 runs (4 atoms): 12 to 17 s each on 16 vCPUs (Intel Xeon).", "HSE06 relaxation of the host's own cell in our DFT code (4 atoms): 10 s on 8 vCPUs (Intel Xeon).", "DD-RSH-CAM single point, with a search for lower states, in our DFT code, 2 runs (48 atoms): 170 to 239 s each on 8 vCPUs (AMD EPYC, Intel Xeon).", "DD-RSH-CAM relaxation, with a search for lower states, in our DFT code, 4 runs (48 atoms): 112 to 556 s each on 8 vCPUs (AMD EPYC, Intel Xeon).", "DD-RSH-CAM band edges of the host in our DFT code, 2 runs (4 atoms): 14 to 15 s each on 16 vCPUs (Intel Xeon).", "DD-RSH-CAM relaxation of the host's own cell in our DFT code (4 atoms): 28 s on 8 vCPUs (Intel Xeon).", "HSE06 single point of a reference in our DFT code, 2 runs (1 to 2 atoms): 9 to 21 s each on 8 vCPUs (AMD EPYC).", "r²SCAN single point, with a search for lower states, in our DFT code, 4 runs (48 atoms): 30 to 88 s each on 8 vCPUs (AMD EPYC, Intel Xeon).", "r²SCAN single point of a reference in our DFT code, 2 runs (1 to 2 atoms): 5 to 7 s each on 8 vCPUs (AMD EPYC, Intel Xeon).", "G₀W₀ of the host in our DFT code (4 atoms): 7 s on 16 vCPUs (AMD EPYC).", "G₀W₀ of a doped supercell in our DFT code (48 atoms): 37 s on 16 vCPUs (AMD EPYC)."]}